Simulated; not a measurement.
{"formula": "MgAu2(SO4)4", "space_group": "Fdd2", "property": "spontaneous polarisation and its reversal", "method": {"name": "r²SCAN, by the Berry phase along a path from a relaxed non-polar structure, at 0 K", "program": "The DFT code, with our own scripts for that structure, the path, the branch and the barrier", "known_error": "In our tests on 22 ferroelectric phases, the polarisation at 0 K was typically 28% from the one measured at finite temperature and usually too high, by half or more in all five with barriers under 5 meV per atom. At worst it was 6.6 times the measured one in SrBi₂Ta₂O₉ and 3.5 times in Sn₂P₂S₆, or 1.9 and 2.3 times other published values, which we took up only after seeing those misses. No measurement tests the barrier or the field."}, "notes": ["The polarisation is the change from the reference, a non-polar structure halfway to the reversed crystal, on the one branch that the Berry phase follows over 8 points of a path from there to the crystal, which are interpolated and not relaxed. It is the charge that this route carries, and one that moves other atoms, or turns whole molecules, can give another size or the opposite sign.", "The reference was relaxed with its symmetry held, and is given with its own axes, origin and order of sites.", "The shifts of the crystal's sites run from the reference to the crystal, and are measured from the mean of the O atoms.", "The reference is the top of the path. Another route could be easier.", "The ideal field comes from the path's steepest slope of the energy against the polarisation, with the whole crystal turning over at once. Real crystals switch at far lower fields, by moving the walls between domains, if they don't break down first.", "The values leave out spin–orbit coupling.", "The remaining notes are on the crystal's structure and ground state.", "In our tests on compounds of Rh, Ir, Pd, Pt or Au with oxygen or a halogen, the gap in r²SCAN was typically 30 to 50% narrower than HSE06's, which may itself be too wide."], "caution": "Some of these results are doubtful; see the notes after them.", "values": {"spontaneous_polarisation_μC_per_cm2": 11.7, "switching_barrier_upper_bound_meV_per_atom": 15.5, "polar_well_depth_upper_bound_meV_per_atom": 15.5, "ideal_switching_field_upper_bound_MV_per_cm": 23.9, "its_components_along_the_axes_μC_per_cm2": {"c": 11.7}, "quanta_between_branches_μC_per_cm2": {"c": 26.3}, "shifts_along_the_polarisation_Å": {"Mg": 0.77, "Au": -0.01, "S1": 0.06, "S2": -0.03, "O1": -0.04, "O2": 0.02, "O3": 0.01, "O4": 0.09, "O5": -0.02, "O6": -0.15, "O7": -0.05, "O8": 0.15}, "reference_band_gap_eV": 2.28, "reference_energy_above_the_crystal_meV_per_atom": 15.5, "reference_structure": {"space_group": "Fddd", "origin_choice": 2, "cell": {"a": 10.128, "b": 14.655, "c": 17.303}, "sites": [["Mg", "8a", 0.125, 0.125, 0.125], ["Au", "16d", 0.5, 0.5, 0.5], ["S", "32h", 0.0475, 0.2934, 0.9962], ["O", "32h", 0.0247, 0.3734, 0.702], ["O", "32h", 0.0621, 0.0317, 0.2003], ["O", "32h", 0.0784, 0.0304, 0.6988], ["O", "32h", 0.0992, 0.3066, 0.3091]]}}, "structure": {"cell": {"a": 14.515, "b": 16.761, "c": 10.364}, "sites": [["Mg", "8a", 0, 0, 0.0002], ["Au", "16b", 0.0946, 0.1222, 0.5499], ["S", "16b", 0.0565, 0.1272, 0.2594], ["S", "16b", 0.1122, 0.3798, 0.0949], ["O", "16b", 0.0283, 0.3257, 0.0711], ["O", "16b", 0.0298, 0.3228, 0.7782], ["O", "16b", 0.0492, 0.074, 0.1505], ["O", "16b", 0.0626, 0.0756, 0.8713], ["O", "16b", 0.0665, 0.0732, 0.3767], ["O", "16b", 0.0939, 0.4414, 0.1867], ["O", "16b", 0.1215, 0.1741, 0.7176], ["O", "16b", 0.1191, 0.434, 0.5034]], "relaxed_in": "r²SCAN", "starting_structure": "a calculated one from the Materials Project"}, "ground_state": {"method": "r²SCAN", "program": "dft", "energy_above_hull_meV_per_atom": 0, "magnetic_order": "none"}, "notes_on_the_results": {"notes": ["The path has a gap at every point that was calculated.", "The search went on to far references, which take a large shear, or a shift of over 1.2 Å for some atom or 0.56 Å as a root mean square. Their paths' values are printed only for comparison, since a real crystal may well not switch by so long a route.", "A far one, in space group I-42d, lies 347 meV per atom above the crystal. Its unrelaxed path's barrier is 485 meV per atom, and it carries 11.7 μC/cm²."]}, "run_times": {"this_property": ["r²SCAN relaxation, 3 runs (46 atoms): from 18 s (16 k-points, 7 steps) to 44 s (3×3×3 k-mesh, 13 steps) on 16 vCPUs (AMD EPYC), summing to 80 s.", "r²SCAN single point, 2 runs (46 atoms): 16 s (75 k-points) and 21 s (4×4×4 k-mesh) on 16 vCPUs (AMD EPYC).", "r²SCAN single point with band energies, 4 runs (46 atoms): from 15 s (16 k-points, bands at 12 k-points) to 46 s (45 k-points, bands at 37 k-points) on 16 vCPUs (AMD EPYC), summing to 2.0 min.", "r²SCAN single point with Berry-phase polarisation, 7 runs (46 atoms, 3×3×3 k-mesh): 82 s to 1.8 min each on 16 vCPUs (AMD EPYC), summing to 12 min.", "r²SCAN single point with Berry-phase polarisation, 11 runs (46 atoms, 3×3×3 k-mesh): 3.7 to 5.2 min each on 4 vCPUs (AMD EPYC), summing to 49 min.", "Together these used 7.4 vCPU-hours."]}}